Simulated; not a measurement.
{"formula": "C10H7ClN4", "space_group": "P-1", "property": "refractive index and optical absorption", "method": {"name": "r²SCAN+rVV10 by independent particles, moved to HSE06's gap, without excitons, local fields, phonons or spin–orbit coupling", "program": "dft", "known_error": "In our tests on three crystals of molecules or rare-gas atoms the refractive index was 6 to 9% too high, partly because their relaxed cells are denser than the measured ones."}, "notes": ["Local fields, which are strong in a molecule or a molecular ion, would lower the index most along its bonds, and can halve the birefringence.", "The onsets rest on HSE06's gap, which is too narrow in such crystals, and leave out excitons, which lower a real edge and so take back much of that error, or reverse it. In our two tests, that gap lay 0.3 and 0.4 eV above the measured edge of absorption.", "Coordinates of k are in the reciprocal axes of the conventional cell.", "The remaining notes are on the crystal's structure and ground state.", "In a crystal of molecules, the gap in r²SCAN+rVV10 was typically 35 to 45% narrower than by G₀W₀ in our tests."], "structure": {"cell": {"a": 4.012, "b": 10.998, "c": 11.194, "alpha": 113.42, "beta": 91.97, "gamma": 100.33}, "sites": [["C", "2i", 0.0183, 0.1226, 0.1676], ["C", "2i", 0.0256, 0.8243, 0.4833], ["C", "2i", 0.0331, 0.1187, 0.387], ["C", "2i", 0.0498, 0.8235, 0.6984], ["C", "2i", 0.1663, 0.7086, 0.4367], ["C", "2i", 0.1943, 0.7071, 0.6503], ["C", "2i", 0.2254, 0.675, 0.0723], ["C", "2i", 0.2508, 0.6501, 0.519], ["C", "2i", 0.2736, 0.6564, 0.7446], ["C", "2i", 0.2837, 0.6487, 0.9365], ["H", "2i", -0.0351, 0.6853, 0.0901], ["H", "2i", 0.0459, 0.1334, 0.5836], ["H", "2i", 0.1282, 0.033, 0.1299], ["H", "2i", 0.1521, 0.0318, 0.3503], ["H", "2i", 0.2117, 0.6636, 0.335], ["H", "2i", 0.2959, 0.5959, 0.0972], ["H", "2i", 0.3619, 0.5615, 0.4807], ["N", "2i", 0.0403, 0.8279, 0.9172], ["N", "2i", 0.1855, 0.7181, 0.8689], ["N", "2i", 0.4227, 0.5563, 0.7378], ["N", "2i", 0.4277, 0.5522, 0.8585], ["Cl", "2i", 0.4921, 0.8348, 0.1876]], "relaxed_in": "r²SCAN+rVV10", "starting_structure": "a measured one from the Crystallography Open Database"}, "values": {"refractive_index_at_long_wavelengths": 1.91, "electronic_permittivity": 3.64, "refractive_index_at_589_nm": 1.99, "refractive_index_at_589_nm_by_polarisation": {"at 35° from a": 1.59, "at 44° from b": 2.05, "at 15° from c": 2.26}, "birefringence_at_long_wavelengths": 0.568, "birefringence_at_589_nm": 0.675, "abbe_number": 15, "onset_of_direct_absorption_at_1_per_μm_eV": 3.98, "onset_above_band_gap_eV": 0.0, "onset_of_direct_absorption_at_10_per_μm_eV": 4.01, "direct_absorption_at_589_nm_per_μm": 0, "efficiency_of_an_ideal_solar_cell_0.5_μm_thick_by_direct_absorption_percent": 0.0}, "ground_state": {"method": "r²SCAN+rVV10", "program": "dft", "energy_above_hull_meV_per_atom": 320, "magnetic_order": "none"}, "notes_on_the_results": {"notes": ["Every transition is moved up by 0.72 eV, which makes the least direct gap 3.98 eV, as in HSE06. That is also its band gap.", "The transition across r²SCAN+rVV10's least direct gap, at the zone-boundary point k = (0.5, 0, −0.5), is forbidden or nearly so: its Kane energy 2|p|²/m is under 0.01 eV. The first transition at that point whose mean Kane energy is 1 eV or more lies 0.17 eV higher. But absorption is strong just above that gap, so the transition across the least direct gap doesn't describe the edge.", "The polarisations' onsets lie close together: their spread, from where one reaches 1 per μm to where all do, is 0.08 eV.", "Up to 11 eV, the mean ε₂, smoothed by 0.1 eV, has 5 peaks, of which the lowest in energy and the most prominent are 3.9 at 4.2 eV, 8.8 at 4.8 eV, 1.7 at 6.2 eV and 1.8 at 7.0 eV.", "The remaining notes are on the crystal's structure and ground state.", "Its volume ends 6% smaller than in the measured structure from which it began. The calculation leaves out thermal and zero-point expansion."]}, "run_times": {"this_property": ["HSE06 single point with band energies (44 atoms, 16 k-points, bands at 7 k-points): 30 s on 16 vCPUs (AMD EPYC).", "r²SCAN+rVV10 single point with independent-particle optics (44 atoms, 48 k-points, 181 bands, k·p interpolation between the k-points): 32 s on 16 vCPUs (AMD EPYC).", "r²SCAN+rVV10 single point with independent-particle optics (44 atoms, 48 k-points, 1 k-point for the optics, 62 empty bands): 25 s on 16 vCPUs (AMD EPYC).", "Together these used 23 vCPU-minutes."]}}